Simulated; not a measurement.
{"formula": "CrTiVO6", "space_group": "P4_2nm", "property": "magnetic ordering temperature, exchange couplings and magnons", "method": {"name": "r²SCAN+U (U = 1 eV on Cr, 1.4 eV on Ti and 1 eV on V) fit to collinear orders' energies, with a classical Monte Carlo", "program": "The DFT code and UppASD 6.0.2", "known_error": "On oxides and fluorides with a U it was mostly too low, and came within a quarter of the measured ordering temperature for 7 of 9 in our first test but only 1 of 11 in a second, where it gave 0.1 to 2 times the measured one, and it was far too high for a ferromagnetic iodide."}, "notes": ["The couplings are from the energies of collinear orders, with the relaxed crystal held. 14 runs were made, in cells of up to 36 atoms. The k-meshes have 50 to 100 points.", "The Curie–Weiss temperature is much rougher than an ordering temperature, and can have the wrong sign where couplings compete.", "A coupling's neighbours are the number of such pairs that an atom of its first site has, on average.", "With the same couplings, quantum spins S would have mean-field and Curie–Weiss temperatures (S + 1)/S times as large as these classical ones.", "With a U the couplings and magnons may still be too strong. Classical spins order too low, which can hide that in the temperature.", "The remaining notes are on the crystal's structure and ground state.", "In our tests on oxides, the gap in r²SCAN with a U missed measured ones by 0.5 eV on average, and was about as often too wide as too narrow.", "r²SCAN+U can choose the wrong magnetic order, or give one to a crystal that really has none."], "values": {"curie_temperature_K": 30, "mean_field_temperature_K": 40, "curie_weiss_temperature_K": 40, "model_keeps_the_order": true, "magnon_bandwidth_meV": 15, "spin_wave_stiffness_meV_Å2": 26, "exchange_stiffness_pJ_per_m": 0.35, "mean_spins_with_what_they_induce_μB": {"Cr": 3.0}, "chief_couplings": [{"pair": "Cr–Cr", "distance_Å": 4.55, "neighbours": 4, "J_meV": 1.3}, {"pair": "Cr–Cr", "distance_Å": 5.42, "neighbours": 4, "J_meV": 1.44}, {"pair": "Cr–Cr", "distance_Å": 5.42, "neighbours": 4, "J_meV": 0.12}, {"pair": "Cr–Cr", "distance_Å": 6.43, "neighbours": 2, "J_meV": -0.55}]}, "structure": {"cell": {"a": 4.545, "c": 8.716}, "sites": [["Cr", "2a", 0, 0, 0], ["Ti", "2a", 0, 0, 0.3275], ["V", "2a", 0, 0, 0.6636], ["O", "4c", 0.1932, 0.1932, 0.511], ["O", "4c", 0.1927, 0.1927, 0.8279], ["O", "4c", 0.2019, 0.2019, 0.1706]], "relaxed_in": "r²SCAN+U (U = 1 eV on Cr, 1.4 eV on Ti and 1 eV on V)", "starting_structure": "a calculated one from the Alexandria database"}, "ground_state": {"method": "r²SCAN+U", "program": "dft", "energy_above_hull_meV_per_atom": 52, "magnetic_order": "ferromagnetic"}, "notes_on_the_results": {"notes": ["They are fitted to E = −Σ J e·e over pairs of unit vectors, so a positive J favours parallel spins. There are 5 couplings, out to 8.7 Å, which take in those of longer bonds. Of the couplings, 1 is too small to tell from none, and taken as none. The fit has no separate term for 3 bonds within that reach, the shortest at 6.43 Å, so their couplings are either missing or taken in by others. The fit misses the energies by 0.06 meV per spin, where those energies span 11 meV per spin.", "All of one atom's couplings add up to: Cr +10.4 meV.", "In the model this order is stable against every small turn, so no spiral, canting or other order lies lower.", "The magnons are from linear spin-wave theory without anisotropy. Their stiffness is the geometric mean of three principal values that run from 21 to 40 meV Å²."]}, "run_times": {"this_property": ["r²SCAN+U single point, 2 runs (18 atoms, 100 k-points, spin-polarised): 24 to 32 s each on 4 vCPUs (AMD EPYC).", "r²SCAN+U single point, 12 runs (36 atoms, spin-polarised): from 14 s (50 k-points) to 42 s (60 k-points) on 16 vCPUs (AMD EPYC), summing to 5.5 min.", "UppASD, classical Heisenberg Monte Carlo temperature scan with the model's ground state and spin waves (2 spins and 14 couplings per cell, supercells of some thousands of spins): 32 s on 16 vCPUs (AMD EPYC).", "Together these used 1.7 vCPU-hours."]}}